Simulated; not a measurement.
{"formula": "Mn2As", "space_group": "Pnma", "property": "magnetic ground state among collinear orders", "method": {"name": "r²SCAN", "program": "dft", "known_error": "On metals of V to Ni other than oxides and halides in our tests, it told rightly whether a magnet has a net moment or is an antiferromagnet in 82 of 96, made strong magnets' net moments 14% too large on average, and gave moments to 13 of 22 that have no magnetic order. Its competing phases and elements may have used any of our builds. Put on one zero, their energies agreed within 0.13 meV per atom in nine of ten, but about one magnetic run in fifty ended in another state."}, "notes": ["The moments are spins alone, and a site's is that within a sphere whose radius is about 0.4 of its atom's shortest bond.", "A label such as Mn1 counts that element's sites, in the structure's order.", "The polarisation is averaged over about 0.1 eV.", "Moments that are too large can reverse the polarisation's sign, as they do in iron.", "In our tests r²SCAN made most magnetic metals' net moments too large, a few by over half. A weak moment can be several times too large, and even a large one may not be real.", "r²SCAN's large moments on Mn made several metals' volumes over 5% too large in our tests."], "caution": "Some of these results are doubtful; see the notes after them.", "values": {"magnetic_order": "ferrimagnetic", "kind_of_order_is_decided_in_this_method": false, "net_moment_μB_per_formula_unit": 0.94, "magnetisation_T": 0.24, "site_moments_μB": {"Mn1": 4.02, "Mn2": -3.12, "As": 0.04}, "spin_polarisation_at_fermi_level_percent": 44, "list_of_orders": [{"order": "the ground state's order (spins opposed in none of the Mn2–Mn2 pairs at 2.71 Å, all of the Mn1–Mn2 pairs at 2.84 Å and all at 3.05 Å)", "energy_meV_per_magnetic_atom": -176}, {"order": "spins opposed in none of the Mn2–Mn2 pairs at 2.71 Å, all of the Mn1–Mn2 pairs at 2.84 Å and half at 3.05 Å", "energy_meV_per_magnetic_atom": -161}, {"order": "spins opposed in none of the Mn2–Mn2 pairs at 2.71 Å, half of the Mn1–Mn2 pairs at 2.84 Å and all at 3.05 Å", "energy_meV_per_magnetic_atom": -160}, {"order": "spins opposed in all of the Mn2–Mn2 pairs at 2.71 Å, none of the Mn1–Mn2 pairs at 2.84 Å and all at 3.05 Å", "energy_meV_per_magnetic_atom": -125}, {"order": "parallel spins", "energy_meV_per_magnetic_atom": 0}]}, "structure": {"cell": {"a": 6.616, "b": 3.802, "c": 7.313}, "sites": [["Mn", "4c", 0.0362, 0.25, 0.1807], ["Mn", "4c", 0.1299, 0.25, 0.5593], ["As", "4c", 0.2409, 0.25, 0.8768]], "relaxed_in": "r²SCAN", "starting_structure": "a calculated one from the Open Quantum Materials Database"}, "ground_state": {"method": "r²SCAN", "program": "dft", "energy_above_hull_meV_per_atom": 30}, "notes_on_the_results": {"notes": ["By their coarse meshes of k-points, the list's energies can be several meV off.", "The crystal lies 30 meV per atom above another structure of this formula, a measured one (COD 9008324) in space group P4/nmm.", "The magnetic order is undecided, since the lowest states are too close to rank with confidence. One of them has opposed spins and no net moment, and the values are for another. Spins are parallel out to 2.71 Å, and opposed in all of the Mn1–Mn2 pairs at 2.84 Å and in all at 2.90 Å.", "This is the lowest state found from 74 collinear starts. The list's distances and energies, per Mn, are from rougher runs with fewer k-points, on one structure close to the final one. With the two compared states relaxed and with the full k-points, this state lies 139 meV per Mn below parallel spins. The list leaves out further states, from −158 up."]}}